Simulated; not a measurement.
{"formula": "Rb2O", "space_group": "Fm-3m", "property": "relaxed structure and ground state", "method": {"name": "r²SCAN", "program": "ABINIT 10.8.3", "in_general": "The crystal is relaxed with density functional theory in ABINIT, a plane-wave PAW code, using r²SCAN, a meta-GGA functional, with spin. DFT starts from a learned potential's guess (PET-MAD or PET-OMat) where that lies near the starting structure, and from the starting structure too where the guess goes far. A few collinear magnetic orders are tried wherever a moment survives, and the relaxation keeps the starting symmetry unless such an order lowers it. All this is at 0 K, for perfectly ordered crystals, without zero-point energy, spin–orbit coupling, a Hubbard U or long-range dispersion forces. ABINIT's PAW files are the JTH set, which was made with PBE.", "caveats": ["With this program's PAW files, the formation energies of some oxides, nitrides and fluorides lay 0.04 to 0.07 eV per atom from another program's in tests."]}, "values": {"volume_Å3_per_atom": 26.04, "density_g_per_cm3": 3.97, "formation_energy_eV_per_atom": -1.035, "band_gap_eV": 1.73, "least_direct_gap_eV": 2.35, "magnetic_order": "none"}, "structure": {"cell": {"a": 6.786}, "sites": [["Rb", "8c", 0.25, 0.25, 0.25], ["O", "4a", 0, 0, 0]], "relaxed_in": "r²SCAN", "starting_structure": "a measured one from the Crystallography Open Database", "before_relaxation": {"space_group": "Fm-3m", "cell": {"a": 6.74}, "sites": [["Rb", "8c", 0.25, 0.25, 0.25], ["O", "4a", 0, 0, 0]]}}, "measured": ["Measured at an unlisted temperature: a = 6.740 Å (Wyckoff, Crystal Structures, volume 1, 1963; COD 9009067). The relaxed volume is 2.1% larger."], "notes_on_the_results": {"notes": ["Relaxed Rb₂O: space group Fm-3m, 3 atoms in the primitive cell, 26.04 Å³ per atom, 3.97 g/cm³", "Neighbours: Rb has 4 O at 2.94 Å [RbO₄ tetrahedron]. O has 8 Rb at 2.94 Å [ORb₈ cube]. The shortest Rb–Rb distance is 3.39 Å.", "Formation energy: −1.035 eV per atom, from bcc Rb (space group Im-3m) and O₂ molecules.", "Magnetism: no moments survive from a start with parallel spins.", "Band gap (r²SCAN): 1.73 eV, indirect, from X to Γ. The least direct gap is 2.35 eV, at Γ."]}, "run_times": {"this_calculation": ["ABINIT, r²SCAN single point, 2 runs (3 atoms): 46 s (7×7×7 k-mesh) and 48 s (4×4×4 k-mesh, spin-polarised, light settings) on 16 vCPUs (AMD EPYC).", "The learned potential PET-OMat, finite-difference Hessian to precondition DFT's relaxation (3 atoms): 9 s on 4 vCPUs (Intel Xeon).", "ABINIT, r²SCAN relaxation (3 atoms, 4×4×4 k-mesh, 3 steps): 89 s on 16 vCPUs (AMD EPYC).", "ABINIT, r²SCAN single point with band energies (3 atoms, 5×5×5 k-mesh, bands at 59 k-points): 41 s on 16 vCPUs (Intel Xeon).", "Together these used 60 vCPU-minutes."]}}